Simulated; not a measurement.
{"formula": "CaZn3", "space_group": "R-3m", "property": "plasma frequency and Fermi velocity", "method": {"name": "r²SCAN", "program": "The DFT code and BoltzTraP2 26.3.1", "known_error": "In our tests on 28 metals, its plasma frequencies missed the measured ones by 13% in the median and were mostly too high, most of all in the magnets Fe and FeSn, at 1.7 and 2.6 times the measured."}, "notes": ["BoltzTraP2 interpolated the bands from 1794 irreducible k-points. The sums over the Fermi surface are at 300 K, without spin–orbit coupling. The plasma frequency is Drude's, unscreened. All electrons are taken to have one mean free path λ, which isn't calculated. Correlations that make electrons heavier are left out."], "values": {"plasma_frequency_eV": 5.24, "rms_fermi_velocity_1e5_m_per_s": 7.19, "resistivity_times_mean_free_path_1e-16_ohm_m2": 13.8, "lowest_plasma_frequency_eV": 5.01, "highest_plasma_frequency_eV": 5.36, "resistivity_times_mean_free_path_along_best_axis_1e-16_ohm_m2": 13.4, "resistivity_times_mean_free_path_along_worst_axis_1e-16_ohm_m2": 14.6}, "structure": {"cell": {"a": 5.447, "c": 25.624}, "sites": [["Ca", "3a", 0, 0, 0], ["Ca", "6c", 0, 0, 0.143], ["Zn", "3b", 0, 0, 0.5], ["Zn", "6c", 0, 0, 0.3344], ["Zn", "18h", 0.1645, 0.8355, 0.2517]], "relaxed_in": "r²SCAN", "starting_structure": "a calculated one from the Alexandria database"}, "ground_state": {"method": "r²SCAN", "program": "dft", "energy_above_hull_meV_per_atom": 11, "magnetic_order": "none"}, "notes_on_the_results": {"notes": ["The plasma frequency is 5.36 eV in the ab plane and 5.01 along c, with a root mean square of 5.24. On their own k-mesh, these sums have 0.37 states per eV and atom at the Fermi level.", "The resistivity times λ is 13.4 × 10⁻¹⁶ Ω m² in the ab plane and 14.6 along c, with a harmonic mean of 13.8."]}, "run_times": {"this_property": ["r²SCAN single point with band energies (12 atoms, 196 k-points, bands at 48 k-points): 17 s on 4 vCPUs (AMD EPYC).", "r²SCAN single point with band energies, 8 runs (12 atoms, 196 k-points): from 7 s (bands at 132 k-points) to 35 s (bands at 320 k-points) on 16 vCPUs, summing to 3.1 min.", "BoltzTraP2, band interpolation and Boltzmann transport, 5 runs (12 atoms, 7 bands): from 6 s (48 irreducible k-points) to 28 s (1,794 irreducible k-points) on 4 vCPUs (AMD EPYC), summing to 63 s.", "Together these used 55 vCPU-minutes."]}}